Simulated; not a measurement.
{"formula": "CaNiPd3O8", "space_group": "R-3m", "property": "electronic permittivity and Born charges", "method": {"name": "HSE06 perturbation theory, with the ions held, on the structure from r²SCAN+U (U = 2.4 eV on Ni), in its magnetic order and averaged over that order's domains", "program": "dft", "known_error": "In our tests of HSE06 on 15 magnetic insulators, beside four in which it gave no value or didn't finish, the electronic permittivity was typically 6% from the measured one, and no crystal's mean error was much over 10%, except in two compounds of Eu, whose values were 20 and 51% too high."}, "notes": ["The indices and the reflectance, at normal incidence, hold well below the gap and above the vibrations, and the polarisability is by Clausius and Mossotti's relation. A single permittivity is a mean over directions, and the single index and the reflectance follow from the mean electronic permittivity. The principal indices are listed lowest first, and the birefringence is their spread.", "Tensors have x along a and y in the plane of a and b, and a Born tensor is that of the atom at its site's listed position, with a row for each direction of the field. An element's sites are numbered in the structure's order.", "The structure's stability wasn't tested in HSE06.", "The remaining notes are on the crystal's structure and ground state.", "In our tests on oxides of divalent Mn or Ni, the gap in r²SCAN with a U was mostly too narrow, by up to 1.8 eV.", "r²SCAN+U can choose the wrong magnetic order, or give one to a crystal that really has none."], "caution": "Some of these results are doubtful; see the notes after them.", "values": {"electronic_permittivity": 5.44, "refractive_index": 2.33, "principal_refractive_indices": [1.693, 2.593, 2.593], "birefringence": 0.9, "reflectance_below_the_gap": 0.16, "electronic_polarisability_Å3_per_formula_unit": 24.8, "electronic_permittivity_tensor": [[6.72, 0, 0], [0, 6.72, 0], [0, 0, 2.86]], "born_charges_e": [{"site": "Ca", "mean": 2.39, "tensor": [[1.61, 0, 0], [0, 1.61, 0], [0, 0, 3.96]]}, {"site": "Ni", "mean": 2.08, "tensor": [[2.79, 0, 0], [0, 2.79, 0], [0, 0, 0.67]]}, {"site": "Pd", "mean": 3.43, "tensor": [[3.3, 0, 0], [0, 6.12, -0.87], [0, -0.31, 0.87]]}, {"site": "O1", "mean": -1.95, "tensor": [[-2.71, 0, 0], [0, -2.71, 0], [0, 0, -0.42]]}, {"site": "O2", "mean": -1.81, "tensor": [[-1.71, -0.82, -0.02], [-0.82, -2.66, 0.01], [-0.05, 0.03, -1.07]]}]}, "structure": {"cell": {"a": 6.049, "c": 16.507}, "sites": [["Ca", "3a", 0, 0, 0], ["Ni", "3b", 0, 0, 0.5], ["Pd", "9d", 0.5, 0, 0.5], ["O", "6c", 0, 0, 0.227], ["O", "18h", 0.1605, 0.8395, 0.1032]], "relaxed_in": "r²SCAN+U (U = 2.4 eV on Ni)", "starting_structure": "a calculated one, made by putting other elements into a structure from the Materials Project or the Crystallography Open Database and relaxing it with the learned potential PET-OMat"}, "ground_state": {"method": "r²SCAN+U", "program": "dft", "energy_above_hull_meV_per_atom": 1, "magnetic_order": "antiferromagnetic"}, "notes_on_the_results": {"notes": ["Those differ slightly, which adds to the error of any difference between the runs, and can by itself fail a check.", "The field's k-mesh was a little too coarse. So HSE06's response is corrected by half of the change that PBEsol+U shows from that mesh to a converged one, since HSE06's electronic permittivity changed by about that share in our tests. Uncorrected, the mean electronic permittivity is 5.40."]}, "run_times": {"this_property": ["HSE06 single point (26 atoms, 15 k-points, spin-polarised): 54 s on 16 vCPUs (AMD EPYC).", "HSE06 DFPT permittivity and Born charges with their ground state (26 atoms, 15 k-points, spin-polarised): 35 min on 32 vCPUs (AMD EPYC).", "PBEsol+U single point (26 atoms, 30 k-points, spin-polarised): 23 s on 4 vCPUs (AMD EPYC).", "PBEsol+U single point (26 atoms, 108 k-points, spin-polarised): 21 s on 16 vCPUs (AMD EPYC).", "PBEsol+U single point with band energies, 3 runs (26 atoms, 108 k-points, spin-polarised): from 33 s (bands at 45 k-points) to 44 s (bands at 78 k-points) on 16 vCPUs (AMD EPYC), summing to 1.9 min.", "PBEsol+U DFPT permittivity and Born charges with their ground state (26 atoms, 15 k-points, spin-polarised): 2.5 min on 16 vCPUs (AMD EPYC).", "PBEsol+U DFPT permittivity and Born charges with their ground state (26 atoms, 50 k-points, further k-points of its own for the field's response, spin-polarised): 2.2 min on 16 vCPUs (AMD EPYC).", "Together these used 21 vCPU-hours."]}}